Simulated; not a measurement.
{"formula": "Ba2SrReO6", "space_group": "R-3", "property": "a calculation that gave no result", "of": {"calculation": "magnetocrystalline anisotropy", "settings": {"functional": "r2SCAN", "self-consistent": true}}, "method": {"name": "magnetocrystalline anisotropy, for the crystal as relaxed in r²SCAN", "program": "dft"}, "notes": ["The remaining notes are on the crystal's structure and ground state.", "The ground state's two gaps alone don't show whether spin–orbit coupling has inverted the bands.", "The magnetic orders were compared without spin–orbit coupling, which is strong on Re, and can change which is lowest.", "r²SCAN can choose the wrong magnetic order, or give one to a crystal that really has none."], "caution": "The crystal's structure or ground state is in some doubt; see the notes after the results.", "structure": {"cell": {"a": 6.116, "c": 14.533}, "sites": [["Ba", "6c", 0, 0, 0.2523], ["Sr", "3a", 0, 0, 0], ["Re", "3b", 0, 0, 0.5], ["O", "18f", 0.0415, 0.4635, 0.2414]], "relaxed_in": "r²SCAN", "starting_structure": "a calculated one from the Open Quantum Materials Database"}, "ground_state": {"method": "r²SCAN", "program": "dft", "energy_above_hull_meV_per_atom": 0, "magnetic_order": "ferromagnetic"}, "notes_on_the_results": {"notes": ["The anisotropy is not settled, since with spin–orbit coupling it is left with under 0.1 eV of gap. The finest k-mesh has 98 points, with a smearing of 0.05 eV.", "The remaining notes are on the crystal's structure and ground state.", "Without a U, the gap in r²SCAN of a compound with moments on an open d shell can be several times too narrow."]}, "run_times": {"this_calculation": ["r²SCAN single point with force-theorem magnetic anisotropy, stopped by an error (10 atoms, 98 k-points, spin-polarised): 14 s on 16 vCPUs (Intel Xeon).", "r²SCAN single point (10 atoms, 98 k-points, spin-polarised): 18 s on 4 vCPUs (Intel Xeon).", "pymatgen, Ewald sums of magnetic dipoles: 1 s on 4 vCPUs (AMD EPYC).", "r²SCAN+SOC single point (10 atoms, 98 k-points): 28 s on 16 vCPUs (Intel Xeon).", "Together these used 12 vCPU-minutes."]}}